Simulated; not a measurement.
{"formula": "Ni8GeSi7", "space_group": "P-1", "property": "dilute substitutional solute", "of": {"solute": "P"}, "method": {"name": "r²SCAN supercell, relaxed in a fixed cell and corrected for its strain", "program": "dft", "known_error": "In pure non-magnetic metals, plain r²SCAN missed 22 measured heats of solution by 0.13 eV on average and up to 0.5, 32 changes of volume by 0.6 Å³ and up to 3.8, with transition metals' the worst, and 18 bindings with a vacancy by 0.07 eV and up to 0.2, and all three heats at saturation were 0.3 to 0.7 eV too high; no compound was checked."}, "notes": ["One atom of P took the place of one of Ge or Si or Ni in a supercell of 64 atoms that repeats every 8.7 Å, and the atoms were relaxed in the fixed cell. Each of 16 unlike sites was calculated.", "An element's sites are numbered in the order in which the structure lists them."], "structure": {"cell": {"a": 7.595, "b": 7.601, "c": 8.454, "alpha": 114.23, "beta": 114.23, "gamma": 94.96}, "sites": [["Ni", "2i", 0.0291, 0.3311, 0.3689], ["Ni", "2i", 0.0925, 0.2785, 0.8823], ["Ni", "2i", 0.164, 0.9787, 0.6308], ["Ni", "2i", 0.2211, 0.9097, 0.1235], ["Ni", "2i", 0.2841, 0.593, 0.8788], ["Ni", "2i", 0.343, 0.5288, 0.375], ["Ni", "2i", 0.4124, 0.2215, 0.1267], ["Ni", "2i", 0.4712, 0.161, 0.625], ["Ge", "2i", 0.0529, 0.6401, 0.3746], ["Si", "2i", 0.1126, 0.1919, 0.1249], ["Si", "2i", 0.1389, 0.0536, 0.3737], ["Si", "2i", 0.1954, 0.611, 0.1238], ["Si", "2i", 0.3077, 0.8912, 0.8758], ["Si", "2i", 0.3594, 0.4432, 0.6238], ["Si", "2i", 0.3886, 0.3074, 0.8754], ["Si", "2i", 0.447, 0.8625, 0.6262]], "relaxed_in": "r²SCAN", "starting_structure": "an ordered model of a disordered alloy, made by putting other elements into a structure from the Materials Project or the Crystallography Open Database and relaxing it with the learned potential PET-OMat"}, "values": {"replaces": "Ge", "heat_of_solution_from_its_element_eV": -0.34, "chemical_potential_of_the_replaced_atom_for_that_heat_from_its_element_eV": 0.0, "heat_of_solution_at_saturation_eV": 0.01, "change_of_volume_Å3_per_solute_atom": -2.8}, "ground_state": {"method": "r²SCAN", "program": "dft", "energy_above_hull_meV_per_atom": 12, "magnetic_order": "none"}, "notes_on_the_results": {"notes": ["Its heat of solution on Ge is −0.34 eV, counted from black P (space group Cmce; measured enthalpies usually start from red P or else from white P, which lies higher), so dissolving it gives off heat. That is for the growth of the host that favours the solute most, with a chemical potential, counted from the element at 0 K, of 0.00 eV for Ge, in equilibrium with elemental Ge. The heat would be −0.19 eV on Si1, −0.18 eV on Si4, −0.17 eV on Si3, −0.17 eV on Si5, −0.16 eV on Si6, −0.15 eV on Si2, −0.14 eV on Si7, 2.22 eV on Ni1, 2.43 eV on Ni8, 2.43 eV on Ni5, 2.47 eV on Ni6, 2.50 eV on Ni7, 2.51 eV on Ni4, 2.56 eV on Ni3 and 2.60 eV on Ni2, in the growth that favours each. At saturation the heat on Ge is 0.01 eV, with chemical potentials, counted from the elements at 0 K, of −0.35 eV for P and 0.00 eV for Ge, in equilibrium with elemental Ge, solid Ni₂Si from the Materials Project, solid NiSi from the Materials Project and solid Ni₆Si₂P (structure by analogy). That heat depends on how stable solid Ni₆Si₂P really is, for which only a predicted structure was used. With little or no cost even then, it may dissolve far beyond the dilute limit, or form a compound that isn't listed.", "With the P on Ge, relaxing moves the nearest atoms: 6 Ni by 0.08 Å inwards on average; 2 Si by 0.01 Å outwards. The P ends 0.07 Å off the site, and as nearest neighbours has 6 Ni at 2.21 to 2.37 Å and 2 Si at 2.67 Å. By the cell's stress and the host's bulk modulus, each atom of P would shrink the crystal by 2.8 Å³, or 23% of a mean atom's volume. This state has no moments, and no run started with one on the solute.", "On Si1 the P would change the volume by −0.2 Å³, and has 6 Ni at 2.20 to 2.40 Å and 2 Si at 2.66 to 2.69 Å. On Si4 it would change the volume by −0.2 Å³, and has 6 Ni at 2.21 to 2.37 Å and 2 Si at 2.66 to 2.69 Å. On Si3 it would change the volume by −0.1 Å³, and has 6 Ni at 2.20 to 2.37 Å, 1 Si at 2.71 Å and 1 Ge at 2.73 Å. On Si5 it would change the volume by −0.1 Å³, and has 6 Ni at 2.18 to 2.39 Å and 2 Si at 2.69 Å. On Ni1 it would change the volume by +8.2 Å³, and has 4 Si at 2.23 to 2.62 Å, 2 Ni at 2.45 to 2.58 Å and 2 Ge at 2.55 to 2.64 Å.", "No site between the atoms was calculated. Each cell was relaxed again after the P had been pushed 0.3 Å off its place, so that no symmetry could hold it. That gained no more than 0.02 eV. A lower form may still have been missed. Zero-point motion and the entropy of vibrations are left out."]}, "run_times": {"this_property": ["Choice of a supercell: 3 s on 16 vCPUs (AMD EPYC).", "r²SCAN single point, 35 runs: from 1.9 min (64 atoms, 3×3×3 k-mesh, spin-polarised) to 7.2 min (64 atoms, 200 k-points) on 16 vCPUs (AMD EPYC), summing to 2.4 h.", "r²SCAN relaxation in a fixed cell, 48 runs (64 atoms, 3×3×3 k-mesh): from 74 s (4 steps) to 2.5 min (7 steps) on 16 vCPUs (AMD EPYC), summing to 83 min.", "Together these used 60 vCPU-hours.", "Its runs, timed or not, include those on the perfect crystal, but not any shared ones behind its elements' energies and its competing phases."]}}